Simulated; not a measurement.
{"material": "amorphous In₃₆Sn₃₅Si₂₉ oxide", "family": "amorphous oxide semiconductors", "design": {"base": "In", "second": "Sn", "second_percent": 35, "third": "Si", "third_percent": 29, "fourth": null, "fourth_percent": 0}, "nominal_atomic_percent": {"In": 12.77, "O": 64.54, "Si": 10.28, "Sn": 12.41}, "method": "The learned potential PET-MAD-S 1.6 cooled 6 melts of about 97 atoms (starting temperature 3700 to 4000 K) at 81 to 88 K/ps, with its pressure corrected to DFT's, to 45% of their starting temperature, and then to 300 K in a few ps. r²SCAN+rVV10 then relaxed each glass's atoms and volume at 0 K. Springs kept the hot anions from pairing. So fast a quench leaves more disorder than a real glass has, and the composition may really crystallise or unmix. VASP then calculated the cells in r²SCAN+rVV10 at one k-point, without spin. A cell counts as relaxed if no force is over 0.15 eV/Å. A learned potential proposes how the ions follow a strain or a field, and directions in which it slides are pinned. That can leave one cell's modulus a fifth too high. The moduli are Voigt's averages, an upper bound. Neighbours are counted within 1.32 times the cation's usual distance to its three nearest anions, and their means are over the cations. The mean bond length averages each kind of bond's median. The formation energy is from the elements' crystals and molecules, whose runs had their own cutoff and k-meshes, with no correction. The electrons' responses are plain r²SCAN's. ε∞ is from our DFT code, by perturbation theory on a 3×3×3 mesh, with the cells as VASP had relaxed them. The ions' part of κ is VASP's, with Born charges from a finite field at one k-point. The spectrum is VASP's, of independent electrons on a 3×3×3 mesh, with the empty bands raised by HSE06's shift. Tauc's line is fitted where α is 30,000 to 200,000 per cm, and no gap is given where it ends well below the cells' lowest transitions. The index is at 633 nm, from our DFT code's ε∞, with that spectrum's dispersion.", "check_against_measurements": {"summary": "Against measurements on dense films and bulk glasses of oxides and oxynitrides, this method's mean error, and its root-mean-square error in a change, were: density 1% low and 5% (45 cases); Young's modulus 18% low and 21% (29 cases); index 1% high and 3% (34 cases); dielectric constant κ 3% low and 37% (76 cases); Tauc gap 13% low and 23% (31 cases, and 1 with no value). Over amorphous materials of all sorts, they were 1% high and 2% for 50 bond lengths, and 1% high and 13% for 53 coordination numbers. No formation energy or thermal conductivity was compared. Those cases had ε∞ from VASP's finite field at one k-point, so the index and κ with our DFT code's ε∞ haven't been compared with measurements.", "properties": {"density": {"bar": "met", "least_change_taken_as_resolved": "12%"}, "Young's modulus": {"bar": "missed, with an error in a change of 21% (23% among films), against a bar of 11% and 64% for predicting no change", "least_change_taken_as_resolved": "26%"}, "refractive index": {"bar": "missed, with an error in a change of 4.1% among films, against a bar of 3.5% and 19% for predicting no change", "least_change_taken_as_resolved": "7%"}, "dielectric constant κ": {"bar": "missed, with an error in a change of 37% (45% among films), against a bar of 15% and 90% for predicting no change", "least_change_taken_as_resolved": "57%"}, "mean bond length": {"bar": "missed, with an error in a change of 2.7% among films, against a bar of 2% and 22% for predicting no change", "least_change_taken_as_resolved": "4%"}, "mean coordination number": {"bar": "missed, with an error in a change of 13% (15% among films), against a bar of 10% and 69% for predicting no change", "least_change_taken_as_resolved": "17%"}}}, "density_g_per_cm3": {"mean": 5.466, "standard_error": 0.049, "cells": 6}, "youngs_modulus_gpa": {"mean": 96.181, "standard_error": 3.695, "cells": 6}, "refractive_index": {"mean": 1.938, "standard_error": 0.009, "cells": 4}, "static_dielectric_constant": {"mean": 11.715, "standard_error": 0.241, "cells": 4}, "mean_coordination": {"mean": 5.237, "standard_error": 0.042, "cells": 6}, "mean_bond_length_angstrom": {"mean": 2.005, "standard_error": 0.003, "cells": 6}, "formation_energy_ev_per_atom": {"mean": -2.104, "standard_error": 0.006, "cells": 6}, "reuss_lower_bound_on_youngs_modulus_gpa": 86.662, "neighbours": {"In": {"O": {"number": 5.676, "median_distance_angstrom": 2.162}}, "O": {"In": {"number": 1.114, "median_distance_angstrom": 2.162}, "Si": {"number": 0.642, "median_distance_angstrom": 1.635}, "Sn": {"number": 1.119, "median_distance_angstrom": 2.063}}, "Si": {"O": {"number": 4.033, "median_distance_angstrom": 1.635}}, "Sn": {"O": {"number": 5.781, "median_distance_angstrom": 2.063}}}, "notes_on_the_results": {"remarks": ["HSE06's highest filled and lowest empty levels at Γ, which may be a defect's, lie 2.86, 2.74, 2.81, 2.85 eV apart in the cells. It puts the six levels on each side of the gap 1.14 eV further apart, on average, than r²SCAN does.", "No Tauc gap is given, since the fitted line ends below the cells' lowest transitions.", "The cells' own indices are 1.913, 1.956, 1.935, 1.948, and those cells' mean density is 5.460 g/cm³."]}, "run_times": ["r²SCAN response to a field in our DFT code, 4 runs (96 to 101 atoms): 29 to 34 s each on one H100."]}